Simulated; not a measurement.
{"formula": "Y5SnS5", "space_group": "C2/m", "property": "electric field gradients and quadrupole couplings", "method": {"name": "r²SCAN+rVV10", "program": "dft", "known_error": "In our tests on 74 crystals, 83 quadrupole couplings of various elements lay typically 10% from the measured ones, and within 25% four times in five, though small ones can be far off."}, "notes": ["The gradients are for atoms at rest. Vzz is the tensor's principal value of largest size. A coupling is the size of eQVzz/h, for the isotope's tabulated quadrupole moment Q (Stone, IAEA, INDC(NDS)-0833, 2021). A site's number counts its element's sites in the structure's order.", "Spin–orbit coupling is left out, which can move the gradients at and beside Sn. In our tests it moved some heavy elements' by next to nothing, and Bi's in Bi₂Se₃ by over half."], "caution": "Some of these results are doubtful; see the notes after them.", "structure": {"cell": {"a": 12.61, "b": 5.662, "c": 8.03, "beta": 108.45}, "sites": [["Y", "2a", 0, 0, 0], ["Y", "4i", 0.3301, 0, 0.6542], ["Y", "4i", 0.3342, 0, 0.1808], ["Sn", "2b", 0, 0.5, 0], ["S", "2d", 0, 0.5, 0.5], ["S", "4i", 0.1685, 0, 0.3335], ["S", "4i", 0.1734, 0, 0.8421]], "relaxed_in": "r²SCAN+rVV10", "starting_structure": "a calculated one from the Alexandria database"}, "values": {"sites": {"Y1": {"Vzz_1e21_V_per_m2": -9.22, "asymmetry": 0.08}, "Y2": {"Vzz_1e21_V_per_m2": -5.36, "asymmetry": 0.34}, "Y3": {"Vzz_1e21_V_per_m2": -5.64, "asymmetry": 0.81}, "Sn": {"Vzz_1e21_V_per_m2": 1.92, "asymmetry": 0.84}, "S1": {"Vzz_1e21_V_per_m2": -2.87, "asymmetry": 0.75, "Vzz_axis": "along b", "isotope": "33S", "quadrupole_coupling_size_MHz": 4.82, "highest_NQR_line_MHz": 2.62}, "S2": {"Vzz_1e21_V_per_m2": -1.85, "asymmetry": 0.41, "Vzz_axis": "towards a neighbouring Y", "isotope": "33S", "quadrupole_coupling_size_MHz": 3.11, "highest_NQR_line_MHz": 1.6}, "S3": {"Vzz_1e21_V_per_m2": -2.1, "asymmetry": 0.05, "Vzz_axis": "at 18° to its shortest bond (to Y)", "isotope": "33S", "quadrupole_coupling_size_MHz": 3.52, "highest_NQR_line_MHz": 1.76}}}, "ground_state": {"method": "r²SCAN+rVV10", "program": "dft", "energy_above_hull_meV_per_atom": 81, "magnetic_order": "none"}, "notes_on_the_results": {"notes": ["By Löwdin's projections, S1's p orbital along the axis of Vzz holds 1.67 electrons, and the two across it 1.57 each on average; S2's p orbital along the axis of Vzz holds 1.61 electrons, and the two across it 1.57 each on average; S3's p orbital along the axis of Vzz holds 1.63 electrons, and the two across it 1.59 each on average. These counts move charge from anions to cations, so they compare only between sites with like neighbours, and to about 0.03 electron. In our tests an imbalance of under 0.2 electron followed the gradient poorly.", "At Y1, Y2, Y3 and Sn, a coarser mesh of k-points may change the gradient by up to a quarter, or by 0.04 × 10²¹ V/m² where it is small.", "Where the asymmetry is near 1, Vzz's sign and axis say little."]}, "run_times": {"this_property": ["r²SCAN+rVV10 single point with electric field gradients, 2 runs (11 atoms): 14 s (384 k-points) and 22 s (810 k-points) on 16 vCPUs (AMD EPYC).", "r²SCAN+rVV10 single point (11 atoms, 384 k-points): 12 s on 16 vCPUs (AMD EPYC).", "Together these used 13 vCPU-minutes."]}}